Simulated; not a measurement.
{"property": "capture of carriers at a defect's level", "host": "crystalline InGaZnO₄, with Ga and Zn ordered in rows", "formula": "InGaZnO4", "space_group": "P2/m", "defect": "N on a site of O next to W on a site of In", "symbol": "N_O–W_In", "level": "(+2/+1)", "lies_on": "site 1 of In's 2 kinds (6 O at a mean 2.19 Å in the crystal) and site 2 of O's 4 kinds (1 Ga and 3 In at a mean 2.15 Å in the crystal)", "series": ["Capture at the levels of N_O–W_In in crystalline InGaZnO₄, with Ga and Zn ordered in rows", "Capture at the (+2/+1) level of N_O in crystalline InGaZnO₄, with Ga and Zn ordered in rows, alone and with a neighbouring defect", "Capture at the (+2/+1) level of W_In in crystalline InGaZnO₄, with Ga and Zn ordered in rows, alone and with a neighbouring defect"], "method": "Every value is calculated by DFT, and not measured, in our plane-wave PAW DFT code. Each is under its method's name: the screened hybrid HSE06; DD-r²SCAN, which is r²SCAN with a share of 1/ε∞ = 0.247 of unscreened exact exchange; the middle-range hybrid HISS; or plain r²SCAN, whose gap is too narrow. The cell has 168 sites, on r²SCAN's lattice, with one mean-value k-point and smooth cutoffs centred on 510 eV (HSE06 and HISS) and 540 eV (DD-r²SCAN and r²SCAN). Each charge's start came from a search of many sites, shapes and spins in r²SCAN and HSE06, on an earlier build. HSE06 relaxed those starts. To find two states that a downhill path joins, one charge's structure is then given the other charge and relaxed. Each method relaxed both states at those spins, and followed each along the line through the minima, with closed shells kept unpolarised. Lower electronic states were searched for at both minima's structures, and not at the other points. The points take a looser SCF tolerance than the default, which moved a test's energy by under 0.2 meV. Where the carrier leaves its orbital on the defect, the difference of the two curves is extended as a straight line. Levels have Kumagai and Oba's correction (Phys. Rev. B 89, 195205), and count from that method's own band edges. The ions beyond the cell are added, as a second vibration that a point charge displaces, to the relaxation energies, Huang–Rhys factors, light, barriers and cross-sections. Cross-sections follow Alkauskas, Yan and Van de Walle (Phys. Rev. B 90, 075202), on each method's anharmonic curves. All take HSE06's electron–phonon coupling with the bands within 26 meV of the edge, uncorrected for the cell's charge, and a point charge's Sommerfeld factor at HSE06's harmonic mean mass. That analysis is by our own code. There is no spin–orbit coupling, dispersion term, vibrational entropy or narrowing of the gap by vibrations.", "lab_check": {"result": "This kind missed most of the marks that were set before it was compared with measurements. Only its levels passed. The figures are HSE06's, mostly for Si, Ge and GaN, and no gate oxide or silicon nitride was checked.", "levels": "Passed in HSE06 and DD-r²SCAN, and missed in the other two. 55 of 57 were found, and missed by 0.13 eV on average (10% of the gap), and by up to 0.67. DD-r²SCAN's missed by 0.13, HISS's by 0.18 and r²SCAN's by 0.28. Differences within a host missed by 0.14 eV, which is 90% of their mean size, though those over 0.2 eV had the right sign in 93% of pairs. The only three in oxides (Ga₂O₃ and ZnO) were all about 0.4 eV too shallow (34 to 71% of their depth). HSE06's gaps of GaN and AlN are 8% too narrow, and the other hybrids' 5 to 16% too wide. Oxides' gaps may be further off.", "relaxation_energies": "Missed. 20 were too large by 0.17 eV on average (53% of the measured mean), as an offset and not a factor, and the other hybrids' were larger still. In GaN about 0.07 eV of that comes from how the measured ones are defined. Changes within a host were good to 28%, and those over 0.1 eV had the right sign in 96% of pairs. Ten phonon energies were 37% too low, largely as they leave out the ions beyond the cell.", "light": "Missed. All 16 energies were too low, by 0.45 eV on average (17%; DD-r²SCAN's missed by 12% and HISS's by 11%) and by up to 1.3 in ZnO, though changes over 0.2 eV within a host all had the right sign. Ten widths in GaN were within 11% on average, but their order was unreliable.", "cross_sections": "Missed badly. 30 of 44 got a value. The 16 that release under three times their relaxation energy were off by a median factor of 10, and by up to 10⁵. The other 14 were off by a median factor of about 6,000, and by up to 10¹⁰ or more, nearly all too low, as were all 7 at attractive centres.", "barriers": "Missed. The cross-sections' own had a value for only 11, which missed by 0.02 eV on average, or as much as their size. Of the 16 classical barriers on the curves, 8 were under 0.1 eV, and the rest were 0.12 to 2.3 eV. So a high barrier or a small cross-section here doesn't show that the real capture is slow."}, "known_error": "A random sample, of 69 levels of 25 defects, was repeated in HSE06 in a cell about twice as large, at one k-point. In gaps over 2 eV the levels moved by 0.3% of the gap on average, the relaxation energies by 1.5% of their mean and the barriers by 5% of theirs. In narrower gaps those were 1.3%, 7% and 27%, the last mostly in a few cases. Cross-sections typically moved under twofold, but at worst by over 10⁵ (in Ge). By the later, fuller set of those repeats, about one in nine distances between the minima, and one in seven Huang–Rhys factors, moved by 10% or more. Searching 26 crossings in all coordinates changed their barriers by about 20% of their mean, and lowered 5 by over 0.1 eV. In a small cell, VASP's HSE06 repeated 172 sums of the two relaxation energies to 0.3% of their mean in the wider gaps, and to 0.5% in the narrower. In one more it ended in another electronic state, and was 55% higher. A barrier that rests on an extended curve is rough. Searching 61 defects again, with three times the random moves, found a lower state at 7 of their 183 stable charges (4%).", "definitions": "Q is the mass-weighted distance along the straight line from the higher charge's minimum (x = 0) to the lower's (x = 1). A charge's relaxation energy is its energy at the other's structure above its own minimum. Its phonon energy is from the cell's curvature along Q about that minimum, and its Huang–Rhys factor counts the phonons in its relaxation. A barrier on the curves is the least classical energy at which the two states meet, with the carrier at its band's edge. Tunnelling or a crossing off the line can make a real activation energy far lower, and a repulsive centre's field adds to it. Marcus's is (released − λ)²/4λ, for the mean relaxation energy λ, where the two are within twofold. A capture is inverted if it releases more than the final charge's relaxation energy. Light's energies are vertical ones, between the level and that band's edge. They're given where they lie in the gap and both charges keep the carrier on the defect, and don't show that it glows. A width is at half height, for a Gaussian. It takes one vibration along the line for all those in the cell, and so is narrower than they would give wherever soft and stiff ones both take part. A cross-section is for direct capture by many phonons alone, into one final structure, and is the coefficient over √(3kT/m), with the density-of-states mass. It leaves out capture through excited or hydrogen-like states, other vibrations, Auger capture and light, so a real one can be far larger. The carrier is taken to be in its band, though many oxides trap holes by themselves. A host's atom between the sites, with an empty site beside it, has sometimes just swung aside by about 1 Å, with its bonds whole. A small v is a vacancy.", "band_gap_eV": {"HSE06": 3.02, "DD-r²SCAN": 4.08, "HISS": 4.04, "r²SCAN": 1.79}, "level_above_valence_band_eV": {"HSE06": 2.47, "DD-r²SCAN": 2.93, "HISS": 2.87, "r²SCAN": 1.65}, "distance_between_the_minima_u½Å": {"HSE06": 1.94, "DD-r²SCAN": 2.01, "HISS": 2.08, "r²SCAN": 1.85}, "longest_move_of_an_atom_Å": {"HSE06": 0.13, "DD-r²SCAN": 0.13, "HISS": 0.13, "r²SCAN": 0.13}, "part_of_each_relaxation_energy_from_ions_beyond_the_cell_eV": 0.26, "states": [{"charge": 2, "net_spin_μB": 0, "structure_in_HSE06": "One W lies on a 6-fold site of In, with 1 N at 1.78 Å and 5 O at 1.94 to 2.37 Å. One N lies on a 4-fold site of O, with 1 W at 1.78 Å, 1 Ga at 2.06 Å and 2 In at 2.43 to 2.44 Å. Those two atoms are 1.78 Å apart.", "relaxation_energy_eV": {"HSE06": 0.96, "DD-r²SCAN": 1.03, "HISS": 1.07, "r²SCAN": 0.85}, "phonon_energy_meV": {"HSE06": 40, "DD-r²SCAN": 41, "HISS": 41, "r²SCAN": 39}, "Huang_Rhys_factor": {"HSE06": 21.0, "DD-r²SCAN": 22.0, "HISS": 24.0, "r²SCAN": 19.0}}, {"charge": 1, "net_spin_μB": 1, "structure_in_HSE06": "One W lies on a 6-fold site of In, with 1 N at 1.80 Å and 5 O at 2.03 to 2.33 Å. One N lies on a 4-fold site of O, with 1 W at 1.80 Å, 1 Ga at 2.04 Å and 2 In at 2.37 Å. Those two atoms are 1.80 Å apart.", "relaxation_is_a_rough_one_from_an_extended_curve_in": "r²SCAN", "relaxation_energy_eV": {"HSE06": 0.92, "DD-r²SCAN": 1.01, "HISS": 1.07, "r²SCAN": 0.78}, "phonon_energy_meV": {"HSE06": 39, "DD-r²SCAN": 39, "HISS": 39, "r²SCAN": 37}, "Huang_Rhys_factor": {"HSE06": 21.0, "DD-r²SCAN": 23.0, "HISS": 24.0, "r²SCAN": 18.0}}], "electron_capture": {"reaction": "N_O–W_In(+2) + e⁻ → N_O–W_In(+1)", "centre": "attractive", "energy_released_eV": {"HSE06": 0.55, "DD-r²SCAN": 1.16, "HISS": 1.17, "r²SCAN": 0.14}, "barrier_rests_on_an_extended_curve_in": "DD-r²SCAN and r²SCAN", "barrier_on_the_curves_eV": {"HSE06": 0.04, "DD-r²SCAN": 0.01, "HISS": 0.0}, "Marcus's_barrier_eV": {"HSE06": 0.04, "DD-r²SCAN": 0.0, "HISS": 0.0, "r²SCAN": 0.14}, "emitted_light_eV": {"DD-r²SCAN": 0.14, "HISS": 0.11}, "absorbed_light_that_frees_the_carrier_eV": {"HSE06": 1.51, "DD-r²SCAN": 2.18, "HISS": 2.24, "r²SCAN": 0.99}, "doubts_on_the_cross_section": "With the coupling at N_O–W_In(+2) instead, HSE06 gives 1.4e-14 cm². A value over 1.7e-13 cm² passes what s-wave scattering allows at 300 K, so it only shows that the capture is very fast.", "direct_multiphonon_cross_section_at_300_K_cm²": {"HSE06": 1.5e-13, "DD-r²SCAN": 6.8e-13, "HISS": 7.5e-13, "r²SCAN": 2.6e-15}, "its_range_among_the_hybrids_in_decades": 0.7, "in_HSE06": {"coupling_eV_per_u½Å": 0.1, "coupling_taken_at": "N_O–W_In(+1)", "Sommerfeld_factor_at_300_K": 14.0, "coefficient_at_300_K_cm³_per_s": 3.4e-06, "cross_section_cm²": {"150 K": 2.3e-13, "450 K": 1.1e-13}, "its_activation_energy_near_300_K_eV": -0.02}}, "hole_capture": {"reaction": "N_O–W_In(+1) + h⁺ → N_O–W_In(+2)", "centre": "repulsive", "energy_released_eV": {"HSE06": 2.47, "DD-r²SCAN": 2.93, "HISS": 2.87, "r²SCAN": 1.65}, "Marcus's_barrier_eV": {"HSE06": 0.62, "DD-r²SCAN": 0.89, "HISS": 0.76, "r²SCAN": 0.21}, "emitted_light_eV": {"HSE06": 1.51, "DD-r²SCAN": 1.9, "HISS": 1.8, "r²SCAN": 0.8}, "its_width_at_0_K_eV": {"HSE06": 0.5, "DD-r²SCAN": 0.51, "HISS": 0.52, "r²SCAN": 0.47}, "absorbed_light_that_frees_the_carrier_eV": {"DD-r²SCAN": 3.94, "HISS": 3.94}, "doubts_on_the_cross_section": "The coupling along the line is very weak, as it is where symmetry forbids it, so other vibrations, or a band just past the edge, may carry the capture.", "direct_multiphonon_cross_section_at_300_K_cm²": {"HSE06": "under 1e-24", "DD-r²SCAN": "under 1e-24", "HISS": "under 1e-24", "r²SCAN": 2.2e-22}, "in_HSE06": {"coupling_eV_per_u½Å": 0.0016, "coupling_taken_at": "N_O–W_In(+2)", "Sommerfeld_factor_at_300_K": 0.00055}}, "agreement_between_methods": {"the_level_lies": {"in the gap's upper half": "HSE06, DD-r²SCAN, HISS and r²SCAN"}, "the_lower_barrier_on_the_curves_is": {"the electron's": "HSE06, DD-r²SCAN, HISS and r²SCAN"}, "the_electron's_capture_is": {"not inverted": "HSE06 and r²SCAN", "inverted": "DD-r²SCAN and HISS"}, "the_hole's_capture_is": {"inverted": "HSE06, DD-r²SCAN, HISS and r²SCAN"}, "range_of_λ_among_the_hybrids_as_percent_of_its_mean": 13}, "atoms_in_HSE06": {"orbital_that_takes_the_carrier": "By Löwdin's projections at x = 0.5 and one k-point, which can make like atoms differ, it has 67% on W1 (mostly d), and 1% on the half of the atoms that is furthest from the defect.", "bonds_and_near_distances_that_change_most_Å_from_+2_to_+1": ["In3–O3 2.288 → 2.188", "O4–In4 2.283 → 2.187", "O3–W1 1.960 → 2.049", "O1–W1 1.941 → 2.025", "O4–W1 1.967 → 2.051", "In4–O1 2.316 → 2.233"], "columns": "atom | place at x = 0, in Å from the defect's middle | move to x = 1, in Å | moments at x = 0 and 1, in μB | Bader charges likewise", "nearest_atoms": ["W1 | 0.63 0.36 0.51 | 0.00 0.00 0.02 | 0.00 0.80 | 3.03 2.70", "N1 | -0.63 -0.36 -0.51 | -0.03 -0.02 0.03 | 0.00 -0.03 | -1.40 -1.47", "O1 | 2.25 -0.33 -0.30 | 0.06 -0.08 0.01 | 0.00 0.03 | -1.27 -1.29", "O2 | 0.83 2.12 -0.31 | -0.03 0.09 0.01 | 0.00 0.03 | -1.27 -1.29", "O3 | -0.66 1.27 1.67 | -0.08 0.10 -0.01 | 0.00 0.03 | -1.29 -1.30", "O4 | 0.77 -1.22 1.67 | 0.05 -0.12 -0.01 | 0.00 0.03 | -1.29 -1.30", "Ga1 | -0.86 -0.49 -2.55 | 0.01 0.00 0.04 | 0.00 0.00 | 1.98 1.97", "O5 | 2.37 1.37 1.77 | -0.03 -0.02 -0.01 | 0.00 0.00 | -1.34 -1.35", "In1 | -2.58 0.45 0.69 | 0.03 0.01 0.00 | 0.00 0.00 | 1.97 1.96", "In2 | -0.90 -2.46 0.70 | 0.03 0.02 -0.01 | 0.00 0.00 | 1.97 1.96", "O6 | 0.74 0.44 -2.82 | 0.01 0.00 0.02 | 0.00 0.00 | -1.33 -1.33", "In3 | -0.87 3.33 0.68 | 0.00 0.00 -0.01 | 0.00 0.03 | 1.99 1.97", "In4 | 2.44 -2.42 0.68 | 0.00 0.01 -0.01 | 0.00 0.03 | 1.99 1.97"]}, "curves_in_HSE06": {"columns": "x | Q in u½Å | the cell's energy in eV above its own minimum, of N_O–W_In(+2) | of N_O–W_In(+1). Brackets mark a point that the curve leaves out, as one charge's electrons are changing their state there or before it, and a dash one that wasn't obtained.", "points": ["-1.78 | -3.47 | 2.614 | –", "-1.33 | -2.58 | 1.411 | –", "-0.89 | -1.72 | 0.610 | –", "-0.44 | -0.85 | 0.147 | (0.993)", "0.00 | 0.00 | 0.000 | 0.656", "0.25 | 0.49 | 0.045 | 0.377", "0.50 | 0.97 | 0.179 | 0.169", "0.75 | 1.46 | 0.399 | 0.042", "1.00 | 1.94 | 0.701 | 0.000", "1.46 | 2.83 | 1.452 | 0.140", "1.94 | 3.78 | 2.531 | 0.598", "2.44 | 4.75 | 3.915 | 1.398", "2.97 | 5.78 | 5.637 | 2.598"]}, "host_crystal": {"primitive_cell_Å": ["6.6346 0.0248 0.0275", "-1.6479 2.8543 0.0000", "1.6985 0.9806 8.6074"], "supercell_matrix": [[-2, -3, 1], [0, 3, -1], [-1, -3, -1]], "nearest_image_Å": 13.2, "means_over_directions_in_r²SCAN": {"optical_permittivity": 4.05, "static_permittivity": 11.9, "mean_longitudinal_optical_phonon_meV": 70}, "masses_of_one_band_and_valley_in_HSE06": {"electron": {"density_of_states": 0.25, "harmonic_mean": 0.25}, "hole": {"density_of_states": 2.1, "harmonic_mean": 1.7}}}, "run_times": ["HSE06 relaxation and search for lower electronic states in our DFT code, 3 runs (168 atoms): 26 to 39 s each on one H100.", "HSE06 in our DFT code: both charges' relaxations, the points of both curves, and the searches for lower electronic states (168 atoms): 231 s on one H100.", "HSE06 relaxation of the perfect supercell, and band edges in the primitive cell, in our DFT code (168 atoms): 20 s on one H200.", "HSE06 electron–phonon couplings with the band edges in our DFT code (168 atoms): 160 s on one H100.", "DD-r²SCAN in our DFT code: both charges' relaxations, the points of both curves, and the searches for lower electronic states (168 atoms): 285 s on one H100.", "DD-r²SCAN relaxation of the perfect supercell, and band edges in the primitive cell, in our DFT code (168 atoms): 27 s on one H200.", "HISS in our DFT code: both charges' relaxations, the points of both curves, and the searches for lower electronic states (168 atoms): 330 s on one H100.", "HISS relaxation of the perfect supercell, and band edges in the primitive cell, in our DFT code (168 atoms): 41 s on one H200.", "r²SCAN in our DFT code: both charges' relaxations, the points of both curves, and the searches for lower electronic states (168 atoms): 1,064 s on 32 vCPUs (AMD EPYC 9755).", "r²SCAN relaxation of the perfect supercell, and band edges in the primitive cell, in our DFT code (168 atoms): 18 s on 32 vCPUs (AMD EPYC)."]}